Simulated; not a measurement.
{"formula": "Tl2SiSe2S", "space_group": "C2/m", "property": "band gap under pressure", "method": {"name": "r²SCAN+rVV10, from cells of slightly less and more volume with the shape and atoms relaxed, at 0 K", "program": "dft", "known_error": "In our tests of r²SCAN on nine mostly stiff crystals without moments, the gap's dE/d ln V was on average 1.0 eV from the measured one and its dE/dP 7 meV per GPa, though a soft crystal's error per GPa can be many times that."}, "notes": ["The slopes leave out spin–orbit coupling, which can change them.", "The remaining notes are on the crystal's structure and ground state.", "The gap in r²SCAN+rVV10 is typically 20 to 30% too narrow, by our tests.", "With spin–orbit coupling a gap in r²SCAN+rVV10 is usually too narrow, so it needn't be nearer the real one than the gap without."], "caution": "Some of these results are doubtful; see the notes after them.", "structure": {"cell": {"a": 12.594, "b": 6.688, "c": 9.357, "beta": 122.17}, "sites": [["Tl", "4i", 0.1119, 0, 0.3907], ["Tl", "4i", 0.2906, 0, 0.1683], ["Si", "4i", 0.3932, 0, 0.8279], ["Se", "4i", 0.1947, 0, 0.7661], ["Se", "4i", 0.4104, 0, 0.6023], ["S", "4g", 0, 0.2573, 0]], "relaxed_in": "r²SCAN+rVV10", "starting_structure": "a calculated one from the Open Quantum Materials Database"}, "values": {"gap_slope_with_pressure_meV_per_GPa": -109, "gap_slope_with_log_volume_eV": 2.49, "least_direct_gap_slope_with_log_volume_eV": 2.45, "hydrostatic_bulk_modulus_GPa": 22.9}, "ground_state": {"method": "r²SCAN+rVV10", "program": "dft", "energy_above_hull_meV_per_atom": 0, "band_gap_eV": 1.9, "band_gap_with_spin_orbit_eV": 1.72, "magnetic_order": "none"}, "notes_on_the_results": {"notes": ["With 2% less and more volume (steps of 0.02 in ln V), and the shape and atoms relaxed, the pressure changes by +0.49 and −0.43 GPa, which is a bulk modulus of 22.9 GPa. Each 1% of volume changes a by 0.44%, b by 0.34% and c by 0.37%, and the angles too.", "The r²SCAN+rVV10 gap changes by −50 meV when squeezed and by +50 meV when stretched, so dE/d ln V is 2.49 eV and dE/dP is −108.9 meV per GPa.", "The least direct gap changes by −49 meV when squeezed and by +49 meV when stretched, so its dE/d ln V is 2.45 eV and its dE/dP is −107.1 meV per GPa.", "In this method a strain lowers the structure's energy, so it is mechanically unstable, and these results are for it with its symmetry kept."]}, "run_times": {"this_property": ["r²SCAN+rVV10 relaxation in a fixed cell, 7 runs (12 atoms, 120 k-points): from 18 s (3 steps) to 43 s (5 steps) on 16 vCPUs (Intel Xeon), summing to 3.3 min.", "r²SCAN+rVV10 single point with band energies, 3 runs (12 atoms, bands at 51 k-points): from 5 s (30 k-points) to 9 s (36 k-points) on 16 vCPUs, summing to 23 s.", "Together these used 59 vCPU-minutes."]}}